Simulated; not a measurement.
{"formula": "BaCo4Ge6", "space_group": "I-42m", "property": "relaxed structure and formation energy", "method": {"name": "r²SCAN", "program": "dft", "known_error": "On magnetic metals in our tests, it missed measured formation enthalpies by 0.08 eV per atom and volumes by 2% on average. Its competing phases and elements may have used any of our builds. Put on one zero, their energies agreed within 0.13 meV per atom in nine of ten, but about one magnetic run in fifty ended in another state."}, "notes": ["A learned potential took the relaxation's first steps, and DFT finished it. No distortion of lower symmetry was looked for, except any that an order of spins or orbitals brings, so the crystal may be unstable against one.", "The hull is built from a list of measured and predicted phases of these elements, in the same method. Most of those were relaxed by a learned potential and then loosely by DFT, which in a few left the potential's cell as it was.", "In our tests the cohesive energies of 22 transition metals missed by 0.4 eV per atom on average, and a compound carries its elements' errors in proportion.", "The states at the Fermi level are averaged over about 0.1 eV.", "A label such as Ge1 counts that element's sites, in the structure's order.", "The formation energy is relative to bcc Ba, ferromagnetic fcc Co (lower in r²SCAN than its usual form) and diamond Ge.", "Our list of phases has no other structure of this formula, so none was compared.", "r²SCAN puts the magnetic metals Cr, Fe and Co too low in energy beside many of their compounds, so one that has been made can seem unstable, most of all where that element is among its competing phases. In our tests, the formation energies of CoSb, Co₂P, Zr₂Co, HfCo₂, FeGe, FeSi and Cr₃Si lay about 0.1 to 0.2 eV per atom above measured ones, but those of Pt's alloys with Cr or Fe (CrPt₃, FePt, FePt₃ and Fe₃Pt) lay about as far below."], "caution": "Some of these results are doubtful; see the notes after them.", "values": {"formation_energy_eV_per_atom": -0.093, "energy_above_hull_meV_per_atom": 155, "cohesive_energy_eV_per_atom": 4.11, "band_gap_eV": 0.0, "states_at_fermi_level_per_eV_per_atom": 0.4, "unenhanced_sommerfeld_coefficient_mJ_per_K2_per_mol_of_atoms": 0.95, "density_g_per_cm3": 7.6, "volume_Å3_per_atom": 16.07, "magnetic_order": "ferromagnetic", "kind_of_order_is_decided_in_this_method": false, "net_moment_μB_per_formula_unit": 0.54, "dimensions_of_bonding": 3, "is_polar": false, "nearest_neighbours_Å": {"Co–Ge": 2.32, "Ba–Ge": 3.13}, "neighbours": {"Ba": "12 Ge (4 at 3.13, 4 at 3.21 and 4 at 3.30 Å) and 4 Co at 3.16 Å", "Co": "6 Ge at 2.32 to 2.53 Å, 2 Co at 2.61 Å and 1 Ba at 3.16 Å [1 more Co at 2.95 Å]", "Ge1": "4 Co at 2.53 Å, 4 Ge at 2.86 Å and 2 Ba at 3.21 Å", "Ge2": "4 Co (1 at 2.32, 2 at 2.39 and 1 at 2.43 Å), 2 Ge at 2.86 Å and 2 Ba at 3.13 and 3.30 Å"}, "lowest_mixture_of_other_formulas": [{"formula": "CoGe", "space_group": "Pnma", "share_of_atoms": 0.727, "formation_energy_eV_per_atom": -0.104, "structure_is_by_analogy": true}, {"formula": "BaGe2", "space_group": "Pnma", "share_of_atoms": 0.273, "formation_energy_eV_per_atom": -0.631, "structure_is_from": "the Materials Project"}], "energy_above_that_mixture_meV_per_atom": 155}, "structure": {"cell": {"a": 6.423, "c": 8.568}, "sites": [["Ba", "2a", 0, 0, 0], ["Co", "8i", 0.1625, 0.1625, 0.4085], ["Ge", "4c", 0, 0.5, 0], ["Ge", "8i", 0.1848, 0.1848, 0.6911]], "relaxed_in": "r²SCAN", "before_relaxation": {"source": "a calculated one from the Open Quantum Materials Database", "space_group": "I-42m", "cell": {"a": 6.475, "c": 8.661}, "sites": [["Ba", "2a", 0, 0, 0], ["Co", "8i", 0.1626, 0.1626, 0.4092], ["Ge", "4c", 0, 0.5, 0], ["Ge", "8i", 0.1851, 0.1851, 0.6923]]}}, "notes_on_the_results": {"notes": ["The relaxed crystal is itself among the listed phases, one built by analogy with a form of MgCo₄Ge₆.", "The magnetic order is undecided, since the lowest states are too close to rank with confidence. DFT often gives a metal weak moments that the real one lacks, so this one's may not be real."]}, "run_times": {"relaxation_and_ground_state": ["The learned potential PET-OMat, first guess at the structure, which DFT may not use (11 atoms): 8 s on 4 vCPUs (Intel Xeon).", "r²SCAN single point, 5 runs (11 atoms): from 27 s (75 k-points, spin-polarised) to 76 s (7×7×7 k-mesh, spin-polarised, light settings) on 4 vCPUs (Intel Xeon), summing to 3.8 min.", "r²SCAN single point, 8 runs (spin-polarised): from 12 s (22 atoms, 144 k-points, light settings) to 41 s (11 atoms, 7×7×7 k-mesh, light settings) on 16 vCPUs (AMD EPYC), summing to 2.8 min.", "r²SCAN relaxation, 2 runs (11 atoms, 192 k-points, spin-polarised, 6 steps): 22 to 35 s each on 16 vCPUs.", "r²SCAN single point with band energies (11 atoms, 8×8×8 k-mesh, bands at 114 k-points, spin-polarised): 26 s on 16 vCPUs (AMD EPYC).", "Together these used 83 vCPU-minutes."]}}